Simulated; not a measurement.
{"formula": "Tl4BiPa3O12", "space_group": "Im-3m", "property": "effective masses", "method": {"name": "r²SCAN without spin–orbit coupling or phonons, as the bare bands' conductivity masses, averaged over each edge's carriers at 300 K", "program": "The DFT code and BoltzTraP2 26.3.1", "known_error": "We have no test on f bands, whose masses depend strongly on the functional."}, "notes": ["The distance to the next band is the least at one k-point, among the states within 0.1 eV of the edge.", "The calculated cell is nearly 4 copies of a smaller one. That folds the bands, so the next band can be the same one, brought from another wavevector.", "In reality an actinide's 5f bands are much changed by spin–orbit coupling and by correlation, which are left out, so the figures for any edge that is made of them are only a rough guide.", "The remaining notes are on the crystal's structure and ground state.", "Few compounds of Pa have been made, so a missing competing phase is likelier than usual.", "Where empty 5f levels set the gap, that in r²SCAN can be far narrower than a hybrid functional's, and we haven't tested it against measurement."], "structure": {"cell": {"a": 8.676}, "sites": [["Tl", "8c", 0.25, 0.25, 0.25], ["Bi", "2a", 0, 0, 0], ["Pa", "6b", 0, 0.5, 0.5], ["O", "12d", 0.25, 0, 0.5], ["O", "12e", 0.2466, 0, 0]], "relaxed_in": "r²SCAN", "starting_structure": "a calculated one from the Alexandria database"}, "values": {"electron_mass_mₑ": 0.73, "electron_density_of_states_mass_mₑ": 0.89, "effective_density_of_conduction_states_at_300_K_per_cm3": 2.1e+19, "distance_to_the_next_conduction_band_eV": 1.46, "hole_mass_mₑ": 0.73, "hole_density_of_states_mass_mₑ": 1.8, "effective_density_of_valence_states_at_300_K_per_cm3": 6.2e+19, "distance_to_the_next_valence_band_eV": 0.0}, "ground_state": {"method": "r²SCAN", "program": "dft", "energy_above_hull_meV_per_atom": 53, "magnetic_order": "none"}, "notes_on_the_results": {"notes": ["Three bands meet at the valence top, to within 5 meV."]}, "run_times": {"this_property": ["r²SCAN single point with band energies (20 atoms, 3×3×3 k-mesh, bands at 16 k-points): 9 s on 4 vCPUs (Intel Xeon).", "r²SCAN single point with band energies, 5 runs (20 atoms, 3×3×3 k-mesh): from 13 s (bands at 74 k-points) to 37 s (bands at 320 k-points) on 16 vCPUs (Intel Xeon), summing to 1.9 min.", "BoltzTraP2, band interpolation and Boltzmann transport (20 atoms, 4 bands, 240 irreducible k-points): 6 s on 4 vCPUs (Intel Xeon).", "Together these used 31 vCPU-minutes."]}}